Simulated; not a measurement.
{"formula": "Y4Bi2SbSe", "space_group": "P2/m", "property": "optical response and colour of a metal", "method": {"name": "r²SCAN+rVV10", "program": "dft", "known_error": "In our tests on 21 metals, its reflectance near 633 nm missed the measured one by 4 percentage points in the median, but by 19 to 28 in copper, TiN and AuAl₂, and in an earlier test by 38 in VN."}, "notes": ["The spectrum is that of independent particles, without local fields or spin–orbit coupling. The free electrons' damping isn't calculated, but taken as 0.1 eV. The transitions between bands are smeared by 0.1 eV, and their lifetimes, which would smooth peaks and dips, are left out.", "A reflectance is a flat surface's at normal incidence, and the colour is that of its mirror reflection in daylight. They and ε are means over polarisations. The film is free-standing and has that mean ε, and the sunlight is AM1.5G. The sphere is far smaller than the wavelength, and a value for a range is a mean over photon energy.", "The lowest plasmon is taken as the first energy at which ε₁ rises through zero with an ε₂ under 2, or under 5 if that zero is sharp. The strongest peak of energy loss can lie far higher."], "structure": {"cell": {"a": 7.51, "b": 4.34, "c": 7.521, "beta": 109.52}, "sites": [["Y", "2m", 0.2507, 0, 0.7417], ["Y", "2n", 0.2556, 0.5, 0.2596], ["Bi", "1a", 0, 0, 0], ["Bi", "1e", 0.5, 0.5, 0], ["Sb", "1f", 0, 0.5, 0.5], ["Se", "1g", 0.5, 0, 0.5]], "relaxed_in": "r²SCAN+rVV10", "starting_structure": "a calculated one from the Alexandria database"}, "values": {"unscreened_plasma_energy_of_free_electrons_eV": 3.48, "least_unscreened_plasma_energy_over_polarisations_eV": 3.41, "polarisation_of_plasmon_and_onset": "none, as they are those of the mean ε", "lowest_plasmon_eV": 0.88, "interband_onset_eV": null, "width_of_clear_window_above_plasmon_eV": 0.0, "reflectance_percent": {"450 nm": 38, "550 nm": 37, "633 nm": 37, "650 nm": 36}, "permittivity_at_633_nm": {"ε1": 9.6, "ε2": 9.8}, "interband_ε2": {"0.5 eV": 1.6, "0.75 eV": 0.89, "1 eV": 2.8, "1.25 eV": 5.9, "1.5 eV": 6.8, "2 eV": 9.8, "3 eV": 11, "5 eV": 9.7}, "colour_CIELAB": {"L*": 67, "a*": 1, "b*": -1, "C*": 1}, "sunlight_absorbed_by_an_opaque_piece_percent": 62, "daylight_through_a_10_nm_film_percent": 38, "width_of_hyperbolic_range_eV": 0.0, "absorption_of_a_small_sphere_in_water_um2_per_um3": {"400 to 700 nm": 11, "700 to 1350 nm": 5.6}, "mean_interband_ε2_from_800_to_2500_nm": 3.6}, "ground_state": {"method": "r²SCAN+rVV10", "program": "dft", "energy_above_hull_meV_per_atom": 13, "magnetic_order": "none"}, "notes_on_the_results": {"notes": ["The free electrons' plasma energy is 3.48 eV (3.5 along b, 3.5 at 22° from a and 3.4 at 41° from c). With the transitions between bands, the lowest plasmon lies at 0.88 eV, where the mean ε₁ rises through zero and ε₂, with the free electrons' part, is 3.6. With such a loss a zero counts only if its width is under a fifth of its energy, and this one's width is 0.17 eV, which depends on the assumed damping.", "Up to 8 eV, the mean ε₂ of the transitions between bands has a local peak of 11 at 3.0 eV. It is already over 1 at 0.3 eV, the lowest energy that is looked at, so no onset is given. It is over 1 at the plasmon, so no clear window, in which it would stay under 1, opens there.", "Between 0.5 and 5 eV, a small sphere of it in water absorbs with its most prominent peak at 0.81 eV, where its cross-section for each volume is 25 μm² per μm³ and ε is −3.1 + 3.0i for the polarisation that absorbs most. By 5 eV that cross-section has risen further, to 49. The sphere's plasmon needs ε₁ near −3.5 and a small ε₂.", "From 4.91 eV to 5.20 eV, ε₁ is negative for one polarisation and positive for another. But to count as hyperbolic it has to be larger in size than ε₂ in both, and no such range is 0.05 eV wide. Within that stretch it comes nearest at 4.98 eV, where ε is −0.30 + 9.7i perpendicular to the ab plane and 0.30 + 9.6i along a."]}, "run_times": {"this_property": ["r²SCAN+rVV10 single point with independent-particle optics (8 atoms, 250 k-points, 137 bands, k·p interpolation between the k-points): 43 s on 16 vCPUs (AMD EPYC)."]}}